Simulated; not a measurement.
{"formula": "La2Rh3CuSi4", "space_group": "P-4m2", "property": "plasma frequency and Fermi velocity", "method": {"name": "r²SCAN", "program": "The DFT code and BoltzTraP2 26.3.1", "known_error": "In our tests on 28 metals, its plasma frequencies missed the measured ones by 13% in the median and were mostly too high, most of all in the magnets Fe and FeSn, at 1.7 and 2.6 times the measured."}, "notes": ["BoltzTraP2 interpolated the bands from 720 irreducible k-points. The sums over the Fermi surface are at 300 K, without spin–orbit coupling. The plasma frequency is Drude's, unscreened. All electrons are taken to have one mean free path λ, which isn't calculated. Correlations that make electrons heavier are left out."], "values": {"plasma_frequency_eV": 4.17, "rms_fermi_velocity_1e5_m_per_s": 4.14, "resistivity_times_mean_free_path_1e-16_ohm_m2": 12.6, "lowest_plasma_frequency_eV": 2.52, "highest_plasma_frequency_eV": 4.78, "resistivity_times_mean_free_path_along_best_axis_1e-16_ohm_m2": 9.7, "resistivity_times_mean_free_path_along_worst_axis_1e-16_ohm_m2": 30.9}, "structure": {"cell": {"a": 4.233, "c": 9.803}, "sites": [["La", "2g", 0, 0.5, 0.2516], ["Rh", "1a", 0, 0, 0], ["Rh", "2g", 0, 0.5, 0.6235], ["Cu", "1b", 0.5, 0.5, 0], ["Si", "1c", 0.5, 0.5, 0.5], ["Si", "1d", 0, 0, 0.5], ["Si", "2g", 0, 0.5, 0.8731]], "relaxed_in": "r²SCAN", "starting_structure": "a calculated one from the Alexandria database"}, "ground_state": {"method": "r²SCAN", "program": "dft", "energy_above_hull_meV_per_atom": 88, "magnetic_order": "none"}, "notes_on_the_results": {"notes": ["The plasma frequency is 4.78 eV in the ab plane and 2.52 along c, with a root mean square of 4.17. On their own k-mesh, these sums have 0.68 states per eV and atom at the Fermi level.", "The resistivity times λ is 9.70 × 10⁻¹⁶ Ω m² in the ab plane and 30.9 along c, with a harmonic mean of 12.6."]}, "run_times": {"this_property": ["r²SCAN single point with band energies (10 atoms, 256 k-points, bands at 56 k-points): 21 s on 4 vCPUs (AMD EPYC).", "r²SCAN single point with band energies, 6 runs (10 atoms, 256 k-points): from 11 s (bands at 126 k-points) to 28 s (bands at 720 k-points) on 16 vCPUs (AMD EPYC), summing to 1.9 min.", "BoltzTraP2, band interpolation and Boltzmann transport, 4 runs (10 atoms, 8 bands): from 3 s (56 irreducible k-points) to 6 s (720 irreducible k-points) on 4 vCPUs (AMD EPYC), summing to 15 s.", "Together these used 33 vCPU-minutes."]}}